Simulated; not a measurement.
{"formula": "Cu2CdGeTeSe3", "space_group": "Cm", "property": "point defect", "of": {"defect": "Cu vacancy"}, "method": {"name": "HSE06 supercell at one k-point, with the atoms held where r²SCAN+rVV10 left them after a search in PBEsol, and corrected for its size", "program": "VASP 6.6.1, with our DFT code for the band gap and the permittivities, and pydefect 0.10.1 for the correction"}, "notes": ["A shallow level's depth isn't the hybrid's own, since the model takes its mass and permittivity from the study in r²SCAN.", "The remaining notes are on the crystal's structure and ground state.", "The ground state's two gaps alone don't show whether spin–orbit coupling has inverted the bands.", "r²SCAN+rVV10 puts Cu's and Ag's filled d levels too high, so such a compound's gap is typically 0.6 to 1.1 eV too narrow, and can close."], "caution": "Some of these results are doubtful; see the notes after them.", "structure": {"cell": {"a": 8.29, "b": 8.259, "c": 6.937, "beta": 125.91}, "sites": [["Cu", "4b", 0, 0.2365, 0], ["Cd", "2a", 0.4921, 0, 0.4749], ["Ge", "2a", 0.978, 0, 0.4824], ["Te", "2a", 0.3632, 0, 0.7678], ["Se", "2a", 0.8868, 0, 0.7536], ["Se", "4b", 0.3545, 0.2704, 0.2157]], "relaxed_in": "r²SCAN+rVV10", "starting_structure": "a calculated one from the Open Quantum Materials Database"}, "values": {"host_band_gap_eV": 0.8, "stable_charges": [0, -1], "transition_levels": [{"charges": "0/-1", "above_valence_band_eV": 0.04, "below_conduction_band_eV": 0.76, "kind": "shallow acceptor"}]}, "ground_state": {"method": "r²SCAN+rVV10", "program": "our DFT code", "energy_above_hull_meV_per_atom": 17, "magnetic_order": "none"}, "notes_on_the_results": {"notes": ["Charges from +1 to −1 were calculated, in a supercell of 48 atoms whose images lie 10.8 Å apart. There, at one mean-value k-point, away from Γ, VASP relaxed six defect structures with PBEsol, and then, with r²SCAN+rVV10, the best at each charge that the defect held. A relaxation stops, often at its first step in the second functional, once it is predicted to gain under 4 meV more in the first or 8 meV in the second, and that gain is counted. One that runs out of steps may have up to 50 meV left. The size correction (after Kumagai and Oba) uses a static permittivity of 12.7 to 13.5 by axis, from our DFT code's perturbation theory with r²SCAN. That functional gives this crystal a direct gap of only 0.16 eV, so the permittivity is a rough one, from a coarse k-mesh that avoids the points of high symmetry.", "VASP then ran HSE06 on two of the defect's structures and on the perfect cell, with the atoms held. Those are the states that were stable in r²SCAN or might become so, and the hybrid hasn't tested any other charge. The valence-band top is the perfect cell's highest level, moved by r²SCAN's step from its k-point to the true top, and the gap of 0.8 eV is HSE06's by our DFT code. These values leave out spin–orbit coupling, which narrows the ground state's gap by 0.07 eV.", "As the Fermi level rises through the gap, the defect's charge goes from 0 to −1. (0/−1) is shallow: no deeper state of its hole was found, and a hydrogen-like model with a calculated band mass of 0.51 free-electron masses binds it by roughly 0.041 eV. No positive state was found to be stable in the gap.", "Counting from the valence-band top, the study from r²SCAN+rVV10's energies, in the same gap, has (0/−1) shallow, about 0.041 eV from the valence-band top by a hydrogen-like model.", "At a charge of −1, its 3 nearest Se (at first 2.40 Å away) move about 0.1 Å inwards, and its nearest Te (at first 2.54 Å away) moves about 0.25 Å inwards.", "In HSE06 some of the charge is in a band at a charge of 0, so that state is left out.", "These further numbers aren't settled. A state at a charge of 0 isn't counted, since some of the charge is in a band. If it is counted, then by HSE06's own states, at 0 and −1, (0/−1) lies 0.10 eV above the valence-band top. The energy of so spread a hole depends on the cell. At its one k-point, the perfect crystal's highest filled level lies 0.10 eV below the valence-band top, and the hole gains up to 0.11 eV by exchange with itself."], "on_the_method": {"known_error": "This sort of defect wasn't checked systematically, but donors' levels deeper than 0.1 eV were 0.3 eV from measured ones on average, and anion vacancies' 0.5 eV."}}, "run_times": {"this_property": ["Our DFT code, r²SCAN single point, 2 runs (8 atoms): 12 s (60 k-points) and 26 s (200 k-points) on 4 vCPUs (AMD EPYC).", "Our DFT code, r²SCAN single point with band energies (8 atoms, 128 k-points, bands at 172 k-points): 19 s on 16 vCPUs (AMD EPYC).", "Our DFT code, r²SCAN single point with band energies (8 atoms, 128 k-points, bands at 15 k-points): 20 s on 4 vCPUs (AMD EPYC).", "Our DFT code, HSE06 single point with band energies, 2 runs (8 atoms, 75 k-points): 2.6 min (bands at 5 k-points) and 2.8 min (bands at 3 k-points) on 16 vCPUs (AMD EPYC).", "Our DFT code, HSE06 single point (8 atoms, 75 k-points): 73 s on 16 vCPUs (AMD EPYC).", "Our DFT code, r²SCAN single point with band energies (8 atoms, 100 k-points, bands at 4 k-points): 16 s on 4 vCPUs (AMD EPYC).", "Our DFT code, r²SCAN DFPT permittivity and Born charges with their ground state (8 atoms, 45 k-points): 3.2 min on 16 vCPUs (AMD EPYC).", "Our DFT code, r²SCAN DFPT Γ-point phonons with their ground state (8 atoms, 45 k-points): 16 min on 16 vCPUs (AMD EPYC).", "pydefect, finite-size charge corrections, 6 runs: 2 to 4 s each on 4 vCPUs (AMD EPYC), summing to 15 s.", "Its runs, timed or not, include those on the perfect crystal, and the semilocal search for the defect's structures."]}}